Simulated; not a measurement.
{"material": "P4/nmm InBi(001) on R-3 Mo₃Te₄(01-12)", "family": "joints between two conductors", "design": {"substrate": "Mo3Te4", "film": "InBi", "fit": 1}, "method": "One abrupt interface between two stoichiometric slabs in vacuum, at 0 K, with the film strained to the substrate. Indices are on the axes of each space group's standard setting. Each crystal was relaxed beforehand in r²SCAN+rVV10 in VASP. The learned potential PET-MAD ranked its faces and endings, and with D3 chose the arrangement, and but for magnetic metals and some other magnets set the film's thinning and inner displacements and each slab's far face, which DFT holds as they are. r²SCAN+rVV10 in our DFT code (PAW, 480 eV, dipole correction) relaxed up to 6 Å on each side of the interface, and the same atoms of each slab alone, for up to three pairs of endings. The values are those of the pair with the highest work of separation less the cost of its two cuts, which is the potential's less what the bare slabs gain in DFT.", "check_against_measurements": {"summary": "The works were compared with published values for 30 pairs. The 6 pairs of solid elements, whose values rest on estimated surface energies, were 0.27 J/m² off (root mean square), but the 24 of a metal on a carbide, nitride or boride, mostly measured as liquid drops and then raised by 28% (the median by which the solid metals' calculated surface energies exceed their liquids' measured surface tensions), were 1.3 J/m² too high on average, and their differences hardly beat predicting none (1.15 against 1.26 J/m²). The work functions of 41 faces, nearly all of elements, were 0.31 eV off, and 0.11 eV too low on average. Works between other compounds, and the distance, are unchecked. About a fifth of the library was added after this comparison: most of its magnets, ordered alloys and semimetals, every crystal of over 24 atoms, and those with Pr, Nd or a noble gas.", "properties": {"work of separation": {"bar": "missed, with an error in a change of 1.18 J/m², against a bar of 0.45 and 1.44 for predicting no change", "least_change_taken_as_resolved": "1.45 J/m²"}, "contact potential": {"bar": "missed, with an error in a change of 0.41 eV, against a bar of 0.30 and 0.82 for predicting no change", "least_change_taken_as_resolved": "0.45 eV"}}}, "warnings": ["Nothing tests how far the two crystals would react in time, or whether this interface could be grown. Other faces, endings or oxygen contents can give very different values."], "caution": "Some of these results are doubtful; see the notes after them.", "substrate": {"formula": "Mo3Te4", "space_group": "R-3", "lattice_lengths_A": [10.278, 10.278, 11.773], "face": "(01-12)", "cells_in_the_ending": 1, "outer_planes_before_relaxing": "Te, Te at 0.4 Å, Mo at 1.2 Å, Mo at 1.8 Å (the cut goes through a plane of Te₂, and leaves it partly filled, with Te)", "on_the_relaxed_bare_face": "each element's outermost atom lies at a depth of 0.0 Å for Te and 1.2 Å for Mo", "bare_work_function_eV": 5.24}, "film": {"formula": "InBi", "space_group": "P4/nmm", "lattice_lengths_A": [4.867, 4.867, 5.165], "face": "(001)", "cells_in_the_ending": 1, "outer_planes_before_relaxing": "Bi, In₂ at 1.9 Å", "on_the_relaxed_bare_face": "each element's outermost atom lies at a depth of 0.0 Å for Bi and 1.8 Å for In", "note": "The lattice lengths are the unstrained crystal's, and the bare levels the strained film's.", "bare_work_function_eV": 4.57}, "fit": "6 cells of InBi(001) on 2 of Mo₃Te₄(01-12), with [110] along [01-1-1], in 146.2 Å² and 156 atoms; the film is strained by +3.4% and −0.5% in the plane and −3.4% along its normal", "values": {"work_of_separation_J_per_m2": 0.48, "shortest_distance_across_A": 2.9, "contact_potential_eV": -0.67}, "standard_errors": {}, "definitions": {"work_of_separation_J_per_m2": "The energy to part the interface into two relaxed slabs, with the film still strained.", "shortest_distance_across_A": "The shortest distance between an atom of the substrate and one of the film.", "contact_potential_eV": "The film's work function less the substrate's, on the bare faces that join."}, "search": ["the learned potential PET-MAD, with D3's dispersion, relaxed 32 placings, and has a work of separation of 0.52 J/m² for this one", "Mo₃Te₄ ends, before relaxing and in one cell of its face, in Te, Te at 0.4 Å, Mo at 1.2 Å, Mo at 1.8 Å (the cut goes through a plane of Te₂, and leaves it partly filled, with Te)", "InBi ends, before relaxing and in one cell of its face, in Bi, In₂ at 1.9 Å"], "other_endings": [], "bonding": "shortest distance across 2.90 Å (Bi–Mo, the film's atom first); contacts within 1.17 times their covalent radii and 0.7 Å of both atoms' shortest: Bi–Mo 2.7 per nm² at 2.90–3.39 Å, Bi–Te 1.4 per nm² at 3.02–3.25 Å, In–Te 1.4 per nm² at 3.08–3.14 Å, In–Mo 0.7 per nm² at 3.12 Å", "structure": {"cell_A": [[7.114, 0.0, 0.0], [0.0, 20.555, 0.0], [0.0, 0.0, 43.2]], "symbols": "Te Te Mo Mo Te Te Mo Mo Te Te Mo Mo Te Te Te Te Mo Mo Te Te Mo Mo Te Te Mo Mo Te Te Te Te Mo Mo Te Te Mo Mo Te Te Mo Mo Te Te Te Te Mo Mo Te Te Mo Mo Te Te Mo Mo Te Te Te Te Mo Mo Te Te Mo Mo Te Te Mo Mo Te Te Te Te Mo Mo Te Te Mo Mo Te Te Mo Mo Te Te Bi In In Bi Bi In In Bi Bi In In Bi Bi In In Bi Bi In In Bi Bi In In Bi Bi In In Bi Bi In In Bi Bi In In Bi Bi In In Bi Bi In In Bi Bi In In Bi Bi In In Bi Bi In In Bi Bi In In Bi Bi In In Bi Bi In In Bi Bi In In Bi", "substrate_atoms": 84, "positions_from_the_learned_potential_A": [[4.68, 5.18, 6.7], [1.06, 3.73, 7.11], [2.38, 5.97, 7.96], [3.39, 3.67, 8.57], [3.54, 8.3, 8.79], [0.07, 7.07, 8.99], [4.61, 5.83, 9.38], [1.06, 4.54, 9.76], [5.63, 3.27, 10.11], [2.06, 1.9, 10.21], [2.36, 6.67, 10.64], [3.27, 4.24, 11.22], [5.11, 20.54, 11.59], [1.35, 8.94, 11.98], [4.77, 6.46, 12.04], [0.99, 5.13, 12.45], [2.82, 0.89, 12.79], [3.76, 8.74, 13.41], [4.06, 3.21, 13.75], [0.49, 1.86, 13.84], [5.04, 0.65, 14.26], [1.45, 9.63, 14.61], [6.0, 8.42, 15.03], [2.43, 7.07, 15.12], [2.73, 1.54, 15.46], [3.67, 9.39, 16.08], [5.53, 5.19, 16.41], [1.79, 3.85, 16.86], [5.13, 1.35, 16.91], [1.39, 0.01, 17.3], [3.25, 6.12, 17.65], [4.21, 3.7, 18.28], [4.46, 8.49, 18.63], [0.91, 7.1, 18.7], [5.48, 5.91, 19.05], [1.96, 4.54, 19.48], [6.49, 3.37, 19.87], [3.08, 2.1, 20.19], [3.09, 6.81, 20.3], [4.23, 4.53, 20.9], [5.52, 7.05, 21.54], [1.85, 5.17, 22.14], [4.68, 15.45, 6.7], [1.06, 14.01, 7.11], [2.38, 16.24, 7.96], [3.39, 13.95, 8.57], [3.54, 18.58, 8.79], [0.07, 17.34, 8.99], [4.61, 16.11, 9.38], [1.06, 14.81, 9.76], [5.63, 13.54, 10.11], [2.06, 12.18, 10.21], [2.36, 16.94, 10.64], [3.27, 14.51, 11.22], [5.11, 10.26, 11.59], [1.35, 19.22, 11.98], [4.77, 16.74, 12.04], [0.99, 15.41, 12.45], [2.82, 11.17, 12.79], [3.76, 19.02, 13.41], [4.06, 13.48, 13.75], [0.49, 12.14, 13.84], [5.04, 10.93, 14.26], [1.45, 19.91, 14.61], [6.0, 18.69, 15.03], [2.43, 17.35, 15.12], [2.73, 11.81, 15.46], [3.67, 19.67, 16.08], [5.54, 15.4, 16.44], [1.78, 14.12, 16.82], [5.16, 11.6, 16.84], [1.37, 10.29, 17.27], [3.28, 16.27, 17.71], [4.18, 13.8, 18.23], [4.54, 18.56, 18.73], [1.0, 17.22, 18.9], [5.54, 15.95, 19.11], [1.98, 14.59, 19.49], [6.55, 13.39, 19.61], [2.96, 12.05, 20.01], [3.28, 16.71, 20.38], [4.27, 14.27, 20.91], [5.65, 16.44, 21.78], [1.9, 15.1, 22.2], [1.81, 19.15, 36.5], [0.03, 0.3, 34.75], [3.6, 0.3, 34.75], [1.83, 2.0, 32.9], [1.82, 19.14, 31.65], [0.04, 0.3, 29.79], [3.6, 0.29, 29.79], [1.82, 2.01, 27.92], [1.97, 19.11, 26.81], [7.02, 0.24, 25.23], [3.55, 0.38, 25.0], [1.52, 1.76, 23.18], [1.81, 5.45, 36.5], [0.03, 7.15, 34.75], [3.6, 7.15, 34.75], [1.83, 8.86, 32.9], [1.82, 5.44, 31.65], [0.04, 7.15, 29.79], [3.6, 7.15, 29.79], [1.82, 8.86, 27.92], [1.75, 5.61, 26.82], [0.18, 7.11, 24.64], [3.64, 7.08, 24.88], [2.08, 8.64, 22.72], [5.37, 2.02, 36.5], [3.59, 3.73, 34.75], [0.05, 3.72, 34.75], [5.38, 5.43, 32.9], [5.37, 2.01, 31.65], [3.59, 3.72, 29.79], [0.04, 3.72, 29.79], [5.38, 5.43, 27.92], [5.29, 1.97, 27.05], [3.22, 3.45, 25.2], [0.16, 3.48, 25.29], [5.29, 4.81, 23.58], [1.81, 12.3, 36.5], [0.03, 14.0, 34.75], [3.6, 14.0, 34.75], [1.83, 15.71, 32.9], [1.82, 12.29, 31.65], [0.04, 14.0, 29.79], [3.6, 14.0, 29.79], [1.82, 15.71, 27.92], [2.31, 12.58, 26.12], [0.19, 13.65, 24.26], [4.06, 13.94, 24.04], [2.38, 18.72, 22.25], [5.37, 8.87, 36.5], [3.59, 10.58, 34.75], [0.05, 10.57, 34.75], [5.38, 12.28, 32.9], [5.37, 8.86, 31.65], [3.59, 10.57, 29.79], [0.04, 10.57, 29.79], [5.38, 12.29, 27.92], [5.53, 8.94, 26.45], [3.84, 10.48, 24.43], [0.43, 10.49, 24.63], [5.64, 11.86, 22.4], [5.37, 15.72, 36.5], [3.59, 17.43, 34.75], [0.05, 17.42, 34.75], [5.38, 19.13, 32.9], [5.37, 15.71, 31.65], [3.59, 17.43, 29.79], [0.04, 17.42, 29.79], [5.38, 19.14, 27.92], [5.84, 15.76, 25.9], [3.65, 17.57, 24.73], [0.13, 17.85, 24.21], [5.28, 19.91, 22.85]], "relaxed_positions_A": [[4.68, 5.18, 6.7], [1.06, 3.73, 7.11], [2.38, 5.97, 7.96], [3.39, 3.67, 8.57], [3.54, 8.3, 8.79], [0.07, 7.07, 8.99], [4.61, 5.83, 9.38], [1.06, 4.54, 9.76], [5.63, 3.27, 10.11], [2.06, 1.9, 10.21], [2.36, 6.67, 10.64], [3.27, 4.24, 11.22], [5.11, 20.54, 11.59], [1.35, 8.94, 11.98], [4.77, 6.46, 12.04], [0.99, 5.13, 12.45], [2.82, 0.89, 12.79], [3.76, 8.74, 13.41], [4.06, 3.21, 13.75], [0.49, 1.86, 13.84], [5.04, 0.65, 14.26], [1.45, 9.63, 14.61], [6.0, 8.42, 15.03], [2.43, 7.07, 15.12], [2.73, 1.54, 15.46], [3.67, 9.39, 16.08], [5.55, 5.18, 16.48], [1.84, 3.86, 16.9], [5.11, 1.34, 16.92], [1.38, 0.02, 17.28], [3.26, 6.14, 17.68], [4.22, 3.7, 18.34], [4.49, 8.51, 18.63], [0.93, 7.12, 18.74], [5.48, 5.93, 19.12], [1.97, 4.58, 19.53], [6.5, 3.41, 19.94], [3.06, 2.12, 20.3], [3.13, 6.82, 20.28], [4.23, 4.51, 20.97], [5.48, 7.08, 21.6], [1.89, 5.25, 22.18], [4.68, 15.45, 6.7], [1.06, 14.01, 7.11], [2.38, 16.24, 7.96], [3.39, 13.95, 8.57], [3.54, 18.58, 8.79], [0.07, 17.34, 8.99], [4.61, 16.11, 9.38], [1.06, 14.81, 9.76], [5.63, 13.54, 10.11], [2.06, 12.18, 10.21], [2.36, 16.94, 10.64], [3.27, 14.51, 11.22], [5.11, 10.26, 11.59], [1.35, 19.22, 11.98], [4.77, 16.74, 12.04], [0.99, 15.41, 12.45], [2.82, 11.17, 12.79], [3.76, 19.02, 13.41], [4.06, 13.48, 13.75], [0.49, 12.14, 13.84], [5.04, 10.93, 14.26], [1.45, 19.91, 14.61], [6.0, 18.69, 15.03], [2.43, 17.35, 15.12], [2.73, 11.81, 15.46], [3.67, 19.67, 16.08], [5.43, 15.36, 16.55], [1.7, 14.06, 16.88], [5.12, 11.61, 16.86], [1.36, 10.27, 17.26], [3.13, 16.23, 17.77], [4.07, 13.75, 18.36], [4.41, 18.55, 18.7], [0.86, 17.24, 18.94], [5.38, 15.95, 19.23], [1.85, 14.64, 19.56], [6.41, 13.41, 19.74], [2.81, 12.09, 20.14], [3.14, 16.81, 20.39], [4.09, 14.35, 21.04], [5.45, 16.53, 21.89], [1.74, 15.29, 22.24], [1.83, 19.42, 36.87], [0.05, 0.57, 35.12], [3.62, 0.57, 35.12], [1.85, 2.27, 33.27], [1.84, 19.41, 32.02], [0.06, 0.57, 30.16], [3.62, 0.57, 30.16], [1.84, 2.28, 28.29], [2.04, 19.27, 26.92], [7.06, 0.47, 25.53], [3.63, 0.59, 25.11], [1.51, 2.01, 23.45], [1.83, 5.72, 36.87], [0.05, 7.42, 35.12], [3.62, 7.42, 35.12], [1.85, 9.13, 33.27], [1.84, 5.71, 32.02], [0.06, 7.42, 30.16], [3.62, 7.42, 30.16], [1.84, 9.13, 28.29], [1.87, 5.92, 27.05], [0.14, 7.22, 24.89], [3.73, 7.22, 25.0], [2.01, 8.69, 22.88], [5.39, 2.29, 36.87], [3.61, 4.0, 35.12], [0.07, 3.99, 35.12], [5.4, 5.7, 33.27], [5.39, 2.28, 32.02], [3.61, 3.99, 30.16], [0.06, 3.99, 30.16], [5.4, 5.7, 28.29], [5.25, 2.24, 27.21], [3.25, 3.72, 25.39], [0.24, 3.72, 25.64], [5.4, 4.92, 23.71], [1.83, 12.57, 36.87], [0.05, 14.28, 35.12], [3.62, 14.27, 35.12], [1.85, 15.98, 33.27], [1.84, 12.56, 32.02], [0.06, 14.27, 30.16], [3.62, 14.27, 30.16], [1.84, 15.98, 28.29], [2.22, 12.74, 26.27], [0.12, 13.76, 24.37], [3.95, 14.14, 24.15], [2.7, 18.77, 22.48], [5.39, 9.14, 36.87], [3.61, 10.85, 35.12], [0.07, 10.84, 35.12], [5.4, 12.55, 33.27], [5.39, 9.13, 32.02], [3.61, 10.84, 30.16], [0.06, 10.84, 30.16], [5.4, 12.56, 28.29], [5.54, 9.21, 26.56], [3.71, 10.62, 24.57], [0.47, 10.58, 24.73], [5.52, 12.01, 22.54], [5.39, 16.0, 36.87], [3.61, 17.7, 35.12], [0.07, 17.7, 35.12], [5.4, 19.4, 33.27], [5.39, 15.99, 32.02], [3.61, 17.7, 30.16], [0.06, 17.7, 30.16], [5.4, 19.41, 28.29], [5.85, 15.86, 26.08], [3.69, 17.65, 25.0], [0.18, 18.09, 24.47], [5.49, 20.21, 22.99]], "largest_force_eV_per_A": 0.134}, "notes_on_the_results": {"warnings": ["The joined cell has rearranged, moving an atom of Bi in InBi by 3.0 Å, and another search could end elsewhere.", "The calculated cell of InBi differs in shape from its measured one by over 5%, so the fit and the strains may not be the real crystal's."]}, "run_times": ["structure search with the learned potential PET-MAD and D3 (156 atoms): 307 s on 16 vCPUs (AMD EPYC).", "r²SCAN+rVV10 relaxation of a slab in our DFT code, 3 runs (72 to 156 atoms): 165 to 1,768 s each on 16 vCPUs (AMD EPYC).", "r²SCAN+rVV10 single point of a slab in our DFT code (156 atoms): 626 s on 60 vCPUs (Intel Xeon).", "r²SCAN+rVV10 single point of a slab in our DFT code, 2 runs (72 to 84 atoms): 98 to 253 s each on 16 vCPUs (AMD EPYC, Intel Xeon)."]}